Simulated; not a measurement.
{"formula": "Nb2Mn3Pt", "space_group": "P6_3/mmc", "property": "altermagnetism and spin splitting", "method": {"name": "r²SCAN", "program": "dft", "known_error": "Its classing of a given order agreed with a second analysis for all 137 antiferromagnets in our tests, so it is as sure as the calculated order and structure."}, "notes": ["These values belong to the calculated collinear order, which may well not be the real one, and another order would have others.", "The values leave out spin–orbit coupling.", "The remaining notes are on the crystal's structure and ground state.", "A non-collinear magnetic order, of which none was calculated, may be lower.", "r²SCAN can give a metal moments that are too large, or that the real one lacks, and can choose the wrong order.", "r²SCAN's large moments on Mn made several metals' volumes over 5% too large in our tests."], "caution": "The crystal's structure or ground state is in some doubt; see the notes after the results.", "values": {"is_altermagnet": false, "largest_spin_moment_within_a_sphere_μB": 3.22}, "structure": {"cell": {"a": 5.049, "c": 8.276}, "sites": [["Nb", "4f", "1/3", "2/3", 0.0637], ["Mn", "6h", 0.8274, 0.6548, 0.25], ["Pt", "2a", 0, 0, 0]], "relaxed_in": "r²SCAN", "starting_structure": "a calculated one from the Alexandria database"}, "ground_state": {"method": "r²SCAN", "program": "dft", "energy_above_hull_meV_per_atom": 37, "magnetic_order": "antiferromagnetic"}, "notes_on_the_results": {"notes": ["In the calculated order, spins are opposed in 2/3 of the Mn–Mn pairs at 2.43 Å and in 2/3 at 2.61 Å. The real crystal's pattern can be another.", "It isn't an altermagnet, since a translation takes one spin's atoms to the other's, which makes the two spins' bands the same at every k-point. None of the orders that were searched is one.", "The remaining notes are on the crystal's structure and ground state.", "In its magnetic order, a distortion strains the crystal by up to 1.2% and shifts atoms by up to 0.09 Å, which is averaged out in the structure that is given."]}}